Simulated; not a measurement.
{"formula": "Rh5Pt", "space_group": "Amm2", "property": "Bader charges", "method": {"name": "r²SCAN, with Bader's analysis of the density", "program": "our DFT code", "known_error": "In our tests on over 100 crystals, our DFT code's and VASP's mean charges of an element differed by 0.01 e in the median, and by about 0.3 e at most, in perchlorates, where our DFT code's match a calculation with all the electrons."}, "notes": ["Sites are numbered by element in the order of the structure's list, and are given only where an element's atoms differ by 0.05 e or more.", "A Bader charge is not an oxidation state: in a salt it's usually smaller, and in an alloy it also counts how the atoms share the space.", "Our own script averages the atoms' charges, and gives any maximum of the density on a bond between two like atoms of a non-metal or metalloid to those atoms.", "Electrons between the atoms, as in an electride, count as an atom's unless the density has a maximum there.", "The values leave out spin–orbit coupling.", "The remaining notes are on the crystal's structure and ground state.", "The magnetic orders were compared without spin–orbit coupling, which is strong on Rh, and can change which is lowest."], "caution": "The crystal's structure or ground state is in some doubt; see the notes after the results.", "values": {"mean_charges_e": {"Rh": 0.05, "Pt": -0.26}, "charges_of_unlike_sites_e": {"Rh1": 0.09, "Rh2": 0.05, "Rh3": 0.01, "Rh4": 0.05, "Rh5": 0.06}, "mean_basin_volumes_Å3": {"Rh": 13.7, "Pt": 15.6}}, "structure": {"cell": {"a": 4.418, "b": 2.706, "c": 14.094}, "sites": [["Rh", "2a", 0, 0, 0], ["Rh", "2a", 0, 0, 0.3304], ["Rh", "2a", 0, 0, 0.665], ["Rh", "2b", 0.5, 0, 0.1113], ["Rh", "2b", 0.5, 0, 0.7734], ["Pt", "2b", 0.5, 0, 0.4419]], "relaxed_in": "r²SCAN", "starting_structure": "a calculated one from the Alexandria database"}, "ground_state": {"method": "r²SCAN", "program": "our DFT code", "energy_above_hull_meV_per_atom": 67, "magnetic_order": "ferromagnetic", "kind_of_order_is_decided_in_this_method": false}, "notes_on_the_results": {"notes": ["The remaining notes are on the crystal's structure and ground state.", "The crystal lies 67 meV per atom above another structure of this formula, one from Alexandria in space group Cmmm.", "The magnetic order is undecided, since the lowest states are too close to rank with confidence. DFT often gives a metal weak moments that the real one lacks, so this one's may not be real."]}, "run_times": {"this_property": ["Our DFT code, r²SCAN single point with Bader charges (6 atoms, 1,080 k-points, spin-polarised): 4.6 min on 4 vCPUs (Intel Xeon)."]}}